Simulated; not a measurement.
{"formula": "Rh2TeSCl2", "space_group": "Cm", "property": "band gap", "method": {"name": "HSE06, without phonons or spin–orbit coupling, but for the values that name the coupling", "program": "dft", "known_error": "In our tests on 13 compounds of Ru, Rh or Os without moments, to which it gave under 2.3 eV, HSE06's gap was always wider than the measured one, by 0.35 eV on average."}, "notes": ["HSE06's band edges were sought on its k-mesh, at points where the ground state's bands lie at or near their edges, and where its own levels pointed to a narrower gap. So a place that symmetry doesn't fix is usually taken from those bands, and is only rough.", "The change that spin–orbit coupling makes to the gap is from HSE06 made self-consistent with it.", "Coordinates of k are in the reciprocal axes of the conventional cell."], "values": {"band_gap_eV": 1.81, "gap_type": "indirect, but nearly direct", "valence_top_at": "near k = (1.07, 0, −0.4)", "conduction_bottom_at": "zone-boundary point k = (1, 0, −0.5)", "least_direct_gap_eV": 1.83, "least_direct_gap_at": "zone-boundary point k = (1, 0, −0.5)", "band_gap_with_spin_orbit_eV": 1.76, "gap_type_with_spin_orbit": "indirect", "least_direct_gap_with_spin_orbit_eV": 1.81}, "structure": {"cell": {"a": 12.639, "b": 3.503, "c": 6.461, "beta": 115.84}, "sites": [["Rh", "2a", 0, 0, 0], ["Rh", "2a", 0.4956, 0, 0.4853], ["Te", "2a", 0.628, 0, 0.2793], ["S", "2a", 0.9048, 0, 0.2349], ["Cl", "2a", 0.1101, 0, 0.7691], ["Cl", "2a", 0.3702, 0, 0.71]], "relaxed_in": "r²SCAN+rVV10", "starting_structure": "a calculated one from the Open Quantum Materials Database"}, "ground_state": {"method": "r²SCAN+rVV10", "program": "dft", "energy_above_hull_meV_per_atom": 34, "band_gap_eV": 0.92, "band_gap_with_spin_orbit_eV": 0.9, "magnetic_order": "none"}, "notes_on_the_results": {"notes": ["At their nearest, the two edges' k-points lie 0.13 Å⁻¹ apart."]}, "run_times": {"this_property": ["HSE06 single point with band energies, 2 runs (6 atoms): 14 s (36 k-points, bands at 2 k-points) and 30 s (135 k-points, bands at 9 k-points) on 16 vCPUs (Intel Xeon).", "HSE06+SOC single point with band energies (6 atoms, 36 k-points, bands at 2 k-points): 72 s on 16 vCPUs (Intel Xeon).", "Together these used 31 vCPU-minutes."]}}